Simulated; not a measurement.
{"formula": "PtBi2", "space_group": "Pnnm", "property": "orbital make-up of the electronic states", "method": {"name": "r²SCAN+rVV10, with Löwdin's projections of the states", "program": "our DFT code", "known_error": "In our tests on 61 crystals, our DFT code and VASP agreed within 0.05 eV on a centre and 1 point on a share nine times in ten, but another choice of orbitals often changes a share by 10 to 60% of itself, and typically moves a centre by 0.1 eV, or by 0.3 for an early metal's d and 0.7 for a metal's p."}, "notes": ["Our DFT code projects the states on free atoms' orbitals, made orthogonal by Löwdin's method, and our own script averages over energy, so counts and shares are approximate.", "A shell's centre is the mean energy of the middle 80% of its filled states, over all its element's atoms, and its marks are the means around their 10% and 90% points. Its count includes its share of the bonds, so a formally empty shell has one too.", "Energies are from the Fermi level, and states are counted down to −12 eV, or −17 for Bi 6s and Bi 6p. A shell may have gaps between its marks, so its centre is a mean and needn't be a level. Weight in a distant band can pull a mark far out, and the centre too.", "Densities of states are of both spins, and are converged to about 5%, except beside narrow peaks and in dips. Those at the Fermi level are averaged over about 0.1 eV, so beside a steep edge they take in its tail.", "The rest of the states lies in shells that aren't named, such as most elements' outer s, or in no orbital, as between the atoms. Most metals' empty p shells aren't projected on, so their neighbours' counts and shares take in part of that weight.", "These states are calculated without spin–orbit coupling, which would split Bi 6p and Pt 5d."], "structure": {"cell": {"a": 5.607, "b": 6.782, "c": 4.174}, "sites": [["Pt", "2a", 0, 0, 0], ["Bi", "4g", 0.2173, 0.3639, 0]], "relaxed_in": "r²SCAN+rVV10", "starting_structure": "a calculated one from the Alexandria database"}, "values": {"filled_shells": {"Pt 5d": {"electrons_per_atom": 9.0, "centre_eV": -3.72, "lower_mark_eV": -5.1, "upper_mark_eV": -2.3}, "Bi 6s": {"electrons_per_atom": 1.8, "centre_eV": -11.17, "lower_mark_eV": -12.6, "upper_mark_eV": -6.1}, "Bi 6p": {"electrons_per_atom": 3.1, "centre_eV": -3.21, "lower_mark_eV": -6.4, "upper_mark_eV": -0.8}}, "states_at_the_fermi_level_per_eV_per_atom": 0.42, "mean_states_per_eV_per_atom_in_ranges_from_the_fermi_level": {"−1.5 to 0 eV": 0.45, "−0.3 to 0 eV": 0.35, "0 to 0.3 eV": 0.39, "0 to 1.5 eV": 0.4}, "shares_at_the_fermi_level_percent": {"Bi 6p": 64, "Pt 5d": 22, "Bi 6s": 9, "the rest": 5}, "states_at_the_fermi_level_per_eV_per_atom_of_its_element": {"Pt 5d": 0.28, "Bi 6s": 0.056, "Bi 6p": 0.4}}, "ground_state": {"method": "r²SCAN+rVV10", "program": "our DFT code", "energy_above_hull_meV_per_atom": 0, "magnetic_order": "none"}, "notes_on_the_results": {"notes": ["Within 1.5 eV of the Fermi level the density of states, per eV and atom and averaged over about 0.1 eV, is highest (0.73) at the lower end of that range. Within 1.5 eV of the Fermi level it is lowest (0.30) at −0.35 eV."]}, "run_times": {"this_property": ["Our DFT code, r²SCAN+rVV10 single point with density of states (6 atoms, 378 k-points, 1,920-point k-mesh for the density of states): 28 s on 16 vCPUs (Intel Xeon)."]}}